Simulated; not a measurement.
{"formula": "Ti2AlN", "space_group": "P6_3/mmc", "property": "the elastic constants, and the bulk, shear and Young's moduli", "method": {"name": "small strains, starting from the crystal as relaxed in RPBE", "program": "our DFT code", "run_in": "RPBE", "as_run": ["Our DFT code strained the relaxed crystal, in RPBE."], "in_general": "The cell is strained slightly along each independent direction, its atoms are relaxed, and the elastic constants are read from the stresses, in the ground state's own method and magnetic order. The moduli are Hill's means for a dense polycrystal at 0 K. They say how a perfect crystal gives at first, and nothing of when it yields or breaks. Our DFT code, VASP or ABINIT gives the forces and stresses, and our own scripts fit the constants to them. Outside our DFT code they also relax the atoms, and they correct VASP's stress for its cutoff."}, "notes": ["Our DFT code strained the relaxed crystal, in RPBE."], "structure": {"cell": {"a": 3.013, "c": 13.737}, "sites": [["Ti", "4f", "1/3", "2/3", 0.5853], ["Al", "2c", "1/3", "2/3", 0.25], ["N", "2a", 0, 0, 0]], "relaxed_in": "RPBE", "starting_structure": "a calculated one from the Materials Project"}, "values": {"bulk_modulus_in_GPa": 148, "shear_modulus_in_GPa": 114, "Young's_modulus_in_GPa": 272}, "notes_on_the_results": {"notes": ["Elastic constants in GPa (atoms relaxed under strains of about 2%, x along a and y in the plane of a and b): C₁₁ = 298, C₁₂ = 63.4, C₁₃ = 84.0, C₃₃ = 277, C₄₄ = 121.", "A polycrystal, by Hill's mean: bulk modulus 148 GPa, shear modulus 114 GPa, Young's modulus 272 GPa, Poisson's ratio 0.19."]}, "run_times": {"this_calculation": ["Our DFT code, RPBE relaxation in a fixed cell for the elastic constants, 4 runs (8 atoms, 2,420 k-points): from 8 s (3 steps) to 24 s (4 steps) on 16 vCPUs, summing to 65 s."]}}